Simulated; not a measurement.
{"material": "amorphous Co₆₂B₂₃Zr₉Mo₆", "nominal_atomic_percent": {"B": 23.0, "Co": 62.0, "Mo": 6.0, "Zr": 9.0}, "how_its_cells_were_made": "The learned potential PET-OMat-S 1.0 cooled 4 melts of about 100 atoms (starting temperature 2800 to 3400 K) at 76 to 94 K/ps, with its pressure corrected to DFT's, to 45% of their starting temperature, and then to 300 K in a few ps. VASP, in r²SCAN at one k-point, with collinear spin from a ferromagnetic start, then relaxed each glass's atoms and volume at 0 K. So fast a quench leaves more disorder than a real glass has, and the composition may really crystallise or unmix.", "cell": "Number 4 of 4. One cell's values scatter about the glass's.", "atoms_in_the_cell": {"B": 23, "Co": 63, "Mo": 6, "Zr": 9}, "structure": {"method": "A learned potential's quench, relaxed in r²SCAN by VASP.", "cubic_cell_side_angstrom": 10.297, "positions_angstrom": {"B": [[6.44, 3.12, 10.16], [3.26, 5.7, 6.18], [2.96, 7.17, 7.24], [0.13, 9.0, 6.35], [5.07, 1.86, 2.71], [6.53, 1.44, 9.68], [7.23, 9.25, 3.96], [0.79, 5.3, 1.29], [7.85, 6.23, 5.78], [0.58, 8.36, 0.37], [8.27, 8.79, 2.4], [8.94, 9.31, 0.83], [3.34, 5.51, 1.84], [2.28, 0.29, 3.07], [6.69, 6.26, 1.3], [1.18, 7.57, 3.42], [9.13, 0.58, 1.87], [5.04, 7.14, 3.88], [3.56, 10.07, 0.17], [10.2, 4.07, 4.73], [10.09, 2.25, 1.45], [10.05, 3.23, 3.22], [9.95, 6.49, 8.0]], "Co": [[5.95, 0.47, 7.99], [9.97, 0.9, 8.3], [3.14, 3.16, 9.24], [5.79, 6.84, 9.55], [3.88, 4.18, 4.57], [0.17, 3.26, 6.75], [5.36, 9.94, 6.0], [7.6, 4.73, 0.42], [5.39, 9.6, 9.91], [4.16, 7.47, 5.62], [8.83, 7.64, 6.96], [2.42, 5.03, 0.11], [7.02, 8.51, 8.34], [6.45, 2.11, 6.29], [0.42, 5.6, 3.37], [5.27, 5.4, 2.71], [6.5, 6.39, 7.3], [0.47, 1.19, 2.94], [1.66, 10.08, 9.19], [8.17, 6.54, 9.25], [1.41, 3.52, 2.1], [2.94, 8.67, 3.61], [3.01, 6.23, 3.72], [8.03, 2.38, 8.04], [3.84, 3.45, 2.29], [8.35, 2.24, 2.68], [0.34, 6.31, 9.87], [1.8, 1.72, 7.69], [6.64, 7.94, 5.52], [4.09, 0.16, 2.09], [4.17, 1.73, 6.49], [5.24, 4.18, 6.57], [4.2, 5.61, 8.14], [4.82, 8.24, 7.73], [5.93, 5.69, 4.98], [6.85, 7.43, 2.95], [7.99, 0.08, 9.46], [0.08, 9.05, 2.31], [7.6, 4.25, 6.27], [8.84, 0.09, 3.79], [9.75, 5.51, 5.98], [9.43, 8.56, 9.24], [1.7, 4.78, 5.24], [9.09, 4.67, 8.19], [6.0, 3.28, 4.25], [4.8, 1.88, 0.48], [1.73, 7.02, 1.63], [0.94, 9.59, 4.44], [9.48, 4.2, 1.48], [6.71, 4.53, 8.55], [6.36, 3.19, 1.9], [1.0, 8.01, 7.94], [2.09, 9.42, 1.3], [2.96, 3.61, 6.91], [4.09, 0.96, 4.28], [5.31, 2.71, 8.47], [0.03, 0.45, 0.35], [6.55, 1.0, 4.22], [3.73, 0.79, 8.73], [8.32, 2.24, 0.21], [7.27, 8.21, 0.52], [5.24, 9.14, 3.87], [0.08, 0.77, 5.94]], "Mo": [[9.21, 6.88, 1.51], [4.89, 4.79, 0.28], [1.57, 5.39, 7.81], [8.79, 2.4, 5.02], [2.31, 1.65, 0.96], [1.37, 7.2, 5.63]], "Zr": [[9.19, 7.75, 4.39], [2.68, 9.68, 6.53], [2.9, 7.67, 9.56], [6.71, 0.23, 1.7], [4.6, 7.79, 1.58], [1.9, 2.27, 4.72], [0.43, 3.23, 9.59], [7.99, 4.95, 3.48], [8.06, 10.09, 6.41]]}}, "density": {"method": "The volume that VASP's r²SCAN gave after the learned potential's quench.", "known_error": "Against 31 measured amorphous metals it was 3% high on average, and its root-mean-square error in a change was 9%.", "g_per_cm3": 8.15}}